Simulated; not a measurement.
{"formula": "Pb2FeIrO8", "space_group": "Cmmm", "property": "relaxed structure and formation energy", "method": {"name": "r²SCAN", "program": "The DFT code, and the DFT code for spin–orbit coupling, in r²SCAN's locally collinear form", "known_error": "On oxides and halides in our tests, it missed measured formation enthalpies by 0.07 eV per atom and volumes by 1% on average. Its competing phases and elements may have used any of our builds. Put on one zero, their energies agreed within 0.13 meV per atom in nine of ten, but about one magnetic run in fifty ended in another state."}, "notes": ["A learned potential took the relaxation's first steps, and DFT finished it. No distortion of lower symmetry was looked for, except any that an order of spins or orbitals brings, so the crystal may be unstable against one.", "The values with spin–orbit coupling rest on a further run, with no atom moved and the spins started along c. All the others leave it out. In our tests on four compounds of Pb, formation energies lay 0.12 eV per atom below measured enthalpies on average without the coupling, and 0.03 below with it.", "The hull is built from a list of measured and predicted phases of these elements, in the same method. Most of those were relaxed by a learned potential and then loosely by DFT, which in a few left the potential's cell as it was.", "In our tests the cohesive energies of 22 transition metals missed by 0.4 eV per atom on average, and a compound carries its elements' errors in proportion.", "Without spin–orbit coupling, which lowers free atoms of Tl, Pb, Bi and Po, the cohesive energy is too high.", "A label such as O1 counts that element's sites, in the structure's order.", "Our list of phases has no other structure of this formula, so none was compared.", "Its two gaps alone don't show whether spin–orbit coupling has inverted the bands.", "Without a U, r²SCAN can turn an insulating oxide or halide with moments into a metal.", "The magnetic orders were compared without spin–orbit coupling, which is strong on Ir, and can change which is lowest.", "r²SCAN can give a metal moments that are too large, or that the real one lacks, and can choose the wrong order."], "caution": "Some of these results are doubtful; see the notes after them.", "structure": {"cell": {"a": 6.69, "b": 6.76, "c": 6.555}, "sites": [["Pb", "4k", 0, 0, 0.2463], ["Fe", "2b", 0.5, 0, 0], ["Ir", "2c", 0.5, 0, 0.5], ["O", "4g", 0.2119, 0, 0], ["O", "4h", 0.2125, 0, 0.5], ["O", "8n", 0, 0.3218, 0.2595]], "relaxed_in": "r²SCAN", "before_relaxation": {"source": "a calculated one from the Alexandria database", "space_group": "Cmmm", "cell": {"a": 6.796, "b": 6.874, "c": 6.633}, "sites": [["Pb", "4k", 0, 0, 0.2465], ["Fe", "2b", 0.5, 0, 0], ["Ir", "2c", 0.5, 0, 0.5], ["O", "4g", 0.2105, 0, 0], ["O", "4h", 0.2137, 0, 0.5], ["O", "8n", 0, 0.3225, 0.2604]]}}, "values": {"formation_energy_eV_per_atom": -1.017, "energy_above_hull_meV_per_atom": 96, "cohesive_energy_eV_per_atom": 4.36, "band_gap_eV": 0.0, "states_at_fermi_level_per_eV_per_atom": 0.06, "unenhanced_sommerfeld_coefficient_mJ_per_K2_per_mol_of_atoms": 0.14, "density_g_per_cm3": 8.85, "volume_Å3_per_atom": 12.35, "magnetic_order": "antiferromagnetic", "kind_of_order_is_decided_in_this_method": true, "net_moment_μB_per_formula_unit": 0.0, "formation_energy_with_spin_orbit_eV_per_atom": -0.983, "band_gap_with_spin_orbit_eV": 0.05, "dimensions_of_bonding": 3, "is_polar": false, "nearest_neighbours_Å": {"Ir–O": 1.92, "Fe–O": 1.93, "Pb–O": 2.15}, "neighbours": {"Pb": "6 O (2 at 2.15, 2 at 2.18 and 2 at 2.19 Å) [PbO₆ octahedron, angles 81 to 98°]", "Fe": "6 O (2 at 1.93 and 4 at 2.08 Å) [FeO₆ octahedron, angles 71 to 109°]", "Ir": "6 O (2 at 1.92 and 4 at 1.98 Å) [IrO₆ octahedron, angles 75 to 105°]", "O1": "1 Fe at 1.93 Å and 2 Pb at 2.15 Å", "O2": "1 Ir at 1.92 Å and 2 Pb at 2.19 Å", "O3": "1 Ir at 1.98 Å, 1 Fe at 2.08 Å and 1 Pb at 2.18 Å"}, "shortest_distances_of_other_pairs_Å": {"Pb–Pb": 3.23, "Fe–Ir": 3.28, "Pb–Fe": 3.71, "Pb–Ir": 3.74}, "lowest_mixture_of_other_formulas": [{"formula": "Pb2Ir2O7", "space_group": "Fd-3m", "share_of_atoms": 0.458, "formation_energy_eV_per_atom": -1.102, "structure_is_from": "the Materials Project"}, {"formula": "PbFe2O6", "space_group": "P-31m", "share_of_atoms": 0.375, "formation_energy_eV_per_atom": -1.298, "structure_is_from": "OQMD"}, {"formula": "PbO2", "space_group": "P4_2/mnm", "share_of_atoms": 0.125, "formation_energy_eV_per_atom": -0.964, "structure_is_from": "the Materials Project"}, {"formula": "O2", "space_group": "C2/m", "share_of_atoms": 0.042, "formation_energy_eV_per_atom": -0.028, "structure_is_from": "the Materials Project"}], "energy_above_that_mixture_meV_per_atom": 96}, "notes_on_the_results": {"notes": ["The states at the Fermi level are averaged over about 0.1 eV. Its bands overlap so little that this average may be what gives it most of them, so they and the Sommerfeld coefficient are only rough.", "Through its 6 O, Pb shares edges with 2 Pb, and corners with 4 Fe and 4 Ir. Through its 6 O, Fe shares edges with 2 Ir, and corners with 8 Pb. Through its 6 O, Ir shares edges with 2 Fe, and corners with 8 Pb.", "The formation energy is relative to fcc Pb, ferromagnetic bcc Fe, fcc Ir and O₂ molecules.", "In its magnetic order, a distortion shifts atoms by up to 0.01 Å, which is averaged out in the structure that is given.", "It has no gap, as the valence and conduction bands overlap, by at least 0.05 eV.", "The run with the coupling has a gap of 0.05 eV, and the ground state has none without it, where one under 0.05 eV counts as none.", "With spin–orbit coupling, Ir's spin density can point many ways within each atom, and r²SCAN has no unique form for that. The run with it takes the locally collinear form, which follows the spin's direction at each point. The gap and Ir's spin can depend strongly on that choice, and on the code. The projected form, which is the DFT code's default and takes only the spin along one axis, tends to give narrower gaps, and the multicollinear form wider ones. None is known to be the most accurate. We haven't tested this form's energies or densities of states against another code."]}, "run_times": {"relaxation_and_ground_state": ["The learned potential PET-OMat, first guess at the structure, which DFT may not use (12 atoms): 18 s on 4 vCPUs (AMD EPYC).", "r²SCAN single point, 8 runs: from 8 s (12 atoms, 108 k-points, light settings) to 20 s (12 atoms, 180 k-points, spin-polarised, light settings) on 4 vCPUs (Intel Xeon), summing to 2.1 min.", "r²SCAN single point, 8 runs (spin-polarised): from 11 s (24 atoms, 90 k-points, light settings) to 73 s (24 atoms, 324 k-points) on 16 vCPUs (Intel Xeon), summing to 2.9 min.", "r²SCAN relaxation, 2 runs (spin-polarised): 21 s (12 atoms, 256 k-points, 7 steps) and 43 s (24 atoms, 120 k-points, 5 steps) on 16 vCPUs (Intel Xeon).", "r²SCAN single point with band energies, 3 runs (24 atoms, 324 k-points, spin-polarised): from 47 s (bands at 21 k-points) to 90 s (bands at 225 k-points) on 16 vCPUs (Intel Xeon), summing to 3.2 min.", "r²SCAN single point with band energies (24 atoms, 72 k-points, bands at 13 k-points, with the density of states on a finer mesh, spin-polarised): 37 s on 16 vCPUs (Intel Xeon).", "r²SCAN+SOC single point with band energies (24 atoms, 72 k-points, bands at 13 k-points, with a search for the band edges over many further k-points, with the density of states on a finer mesh): 5.1 min on 16 vCPUs (Intel Xeon).", "Together these used 3.6 vCPU-hours."]}}